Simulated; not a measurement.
{"series": "A molecule breaks one of a surface atom's bonds (the etchant: HX; the proton's relay: none; the surface: Si(100)-(2×1), with one X on each dimer atom; the site: 1; the bond: to *GeX (a dimer bond); the atom's end groups: X; the atom's bonds to the solid: 3; the atom's replaced neighbours: 3 Ge)", "what_changes": "the halogen X", "about": "These values are gathered from the members' own records, and the series may have further members that aren't given here. A pair of members is compared in the methods that have both. The methods disagree on it if two put it in opposite orders, each by more than any stated margin, and it's otherwise too close to tell if one is within that margin. Signs are counted likewise. A percentage is null where the mean size is within the margin. Agreement between methods doesn't show that they're right.", "quantities": [{"quantity": "the barrier from the lowest earlier minimum on the surface to the saddle, in eV", "methods_and_checks": ["Plane-wave PAW DFT on slabs in the DFT code, with no zero-point terms. A learned potential proposed the structures, r²SCAN+rVV10 converged them, and any other method is a single point on those. Where 17 saddles from the same search were set against experiments, mostly for small molecules on silicon and metals, r²SCAN+rVV10's energy from the gas was off by 0.38 eV on average (70% of their mean size), and too low in 16. Against seven measured activation energies of eliminations from silanes, halodisilanes and germanes in the gas, r²SCAN+rVV10 with zero-point terms was off by 0.18 eV on average (8%), and missed our mark on the changes between like reactions (0.28 eV off, or about 100% of their mean size). On those molecules ωB97M-V (7%) and CCSD(T) (5%) met our marks. The highest step of one atom's removal didn't predict the measured activation energies of eight whole etches of Si and SiO₂, and missed our mark. Three of those, all by halogens or their atoms, had a stage for which no path to a stable product was found, and the other five were off by 0.8 eV on average (about 80%). RPBE has no dispersion term, so can put a state that dispersion binds, as it does a large adsorbed molecule, far too high. The methods' agreement is therefore also counted without it."], "members": [{"member": "F", "note": "A proton is held on the way by the surface's own F, so the surface helps this path as a base or a relay would. The Si–Ge bond parts before saddle 2, as the proton makes a new HF with a Ge atom's F. That saddle, which sets the barrier, is this HF's splitting on Ge. Relaxed again in r²SCAN+rVV10, intermediate 2 falls by another 0.06 eV, and the chain of points that leads to it ends there. ", "r²SCAN+rVV10": 0.97, "HSE06-D3(BJ)": 1.19, "rev-vdW-DF2": 0.84, "RPBE": 1.13, "ωB97M-V": 1.04}, {"member": "Cl", "r²SCAN+rVV10": 1.72, "HSE06-D3(BJ)": 1.87, "rev-vdW-DF2": 1.62, "RPBE": 2.3, "ωB97M-V": 1.96}], "agreement": {"margin": 0.03, "all methods but RPBE": {"on_each_member's_sign": {"agree": 2, "disagree": 0}, "on_each_pair's_order": {"agree": 1, "disagree": 0}}, "all methods": {"on_each_member's_sign": {"agree": 2, "disagree": 0}, "on_each_pair's_order": {"agree": 1, "disagree": 0}}, "HSE06-D3(BJ) against r²SCAN+rVV10": {"on_each_member's_sign": {"agree": 2, "disagree": 0}, "on_each_pair's_order": {"agree": 1, "disagree": 0}, "mean_difference": 0.185, "mean_absolute_difference_as_percent_of_the_mean_size": 13.8, "mean_absolute_difference_in_changes_between_members_as_percent_of_their_mean_size": 9.3}, "rev-vdW-DF2 against r²SCAN+rVV10": {"on_each_member's_sign": {"agree": 2, "disagree": 0}, "on_each_pair's_order": {"agree": 1, "disagree": 0}, "mean_difference": -0.115, "mean_absolute_difference_as_percent_of_the_mean_size": 8.6, "mean_absolute_difference_in_changes_between_members_as_percent_of_their_mean_size": 4.0}, "ωB97M-V against r²SCAN+rVV10": {"on_each_member's_sign": {"agree": 2, "disagree": 0}, "on_each_pair's_order": {"agree": 1, "disagree": 0}, "mean_difference": 0.155, "mean_absolute_difference_as_percent_of_the_mean_size": 11.5, "mean_absolute_difference_in_changes_between_members_as_percent_of_their_mean_size": 22.7}, "RPBE against r²SCAN+rVV10": {"on_each_member's_sign": {"agree": 2, "disagree": 0}, "on_each_pair's_order": {"agree": 1, "disagree": 0}, "mean_difference": 0.37, "mean_absolute_difference_as_percent_of_the_mean_size": 27.5, "mean_absolute_difference_in_changes_between_members_as_percent_of_their_mean_size": 56.0}}}, {"quantity": "the largest rise on the whole way from the reactants to the products, any desorption included, in eV", "methods_and_checks": ["Plane-wave PAW DFT on slabs in the DFT code, with no zero-point terms. A learned potential proposed the structures, r²SCAN+rVV10 converged them, and any other method is a single point on those. Where 17 saddles from the same search were set against experiments, mostly for small molecules on silicon and metals, r²SCAN+rVV10's energy from the gas was off by 0.38 eV on average (70% of their mean size), and too low in 16. Against seven measured activation energies of eliminations from silanes, halodisilanes and germanes in the gas, r²SCAN+rVV10 with zero-point terms was off by 0.18 eV on average (8%), and missed our mark on the changes between like reactions (0.28 eV off, or about 100% of their mean size). On those molecules ωB97M-V (7%) and CCSD(T) (5%) met our marks. The highest step of one atom's removal didn't predict the measured activation energies of eight whole etches of Si and SiO₂, and missed our mark. Three of those, all by halogens or their atoms, had a stage for which no path to a stable product was found, and the other five were off by 0.8 eV on average (about 80%). RPBE has no dispersion term, so can put a state that dispersion binds, as it does a large adsorbed molecule, far too high. The methods' agreement is therefore also counted without it."], "members": [{"member": "F", "note": "A proton is held on the way by the surface's own F, so the surface helps this path as a base or a relay would. The Si–Ge bond parts before saddle 2, as the proton makes a new HF with a Ge atom's F. That saddle, which sets the barrier, is this HF's splitting on Ge. Relaxed again in r²SCAN+rVV10, intermediate 2 falls by another 0.06 eV, and the chain of points that leads to it ends there. ", "r²SCAN+rVV10": 0.97, "HSE06-D3(BJ)": 1.19, "rev-vdW-DF2": 0.84, "RPBE": 1.13, "ωB97M-V": 1.04}, {"member": "Cl", "r²SCAN+rVV10": 1.72, "HSE06-D3(BJ)": 1.87, "rev-vdW-DF2": 1.62, "RPBE": 2.3, "ωB97M-V": 1.96}], "agreement": {"margin": 0.03, "all methods but RPBE": {"on_each_member's_sign": {"agree": 2, "disagree": 0}, "on_each_pair's_order": {"agree": 1, "disagree": 0}}, "all methods": {"on_each_member's_sign": {"agree": 2, "disagree": 0}, "on_each_pair's_order": {"agree": 1, "disagree": 0}}, "HSE06-D3(BJ) against r²SCAN+rVV10": {"on_each_member's_sign": {"agree": 2, "disagree": 0}, "on_each_pair's_order": {"agree": 1, "disagree": 0}, "mean_difference": 0.185, "mean_absolute_difference_as_percent_of_the_mean_size": 13.8, "mean_absolute_difference_in_changes_between_members_as_percent_of_their_mean_size": 9.3}, "rev-vdW-DF2 against r²SCAN+rVV10": {"on_each_member's_sign": {"agree": 2, "disagree": 0}, "on_each_pair's_order": {"agree": 1, "disagree": 0}, "mean_difference": -0.115, "mean_absolute_difference_as_percent_of_the_mean_size": 8.6, "mean_absolute_difference_in_changes_between_members_as_percent_of_their_mean_size": 4.0}, "ωB97M-V against r²SCAN+rVV10": {"on_each_member's_sign": {"agree": 2, "disagree": 0}, "on_each_pair's_order": {"agree": 1, "disagree": 0}, "mean_difference": 0.155, "mean_absolute_difference_as_percent_of_the_mean_size": 11.5, "mean_absolute_difference_in_changes_between_members_as_percent_of_their_mean_size": 22.7}, "RPBE against r²SCAN+rVV10": {"on_each_member's_sign": {"agree": 2, "disagree": 0}, "on_each_pair's_order": {"agree": 1, "disagree": 0}, "mean_difference": 0.37, "mean_absolute_difference_as_percent_of_the_mean_size": 27.5, "mean_absolute_difference_in_changes_between_members_as_percent_of_their_mean_size": 56.0}}}, {"quantity": "the saddle's energy from the gas, in eV", "methods_and_checks": ["Plane-wave PAW DFT on slabs in the DFT code, with no zero-point terms. A learned potential proposed the structures, r²SCAN+rVV10 converged them, and any other method is a single point on those. Where 17 saddles from the same search were set against experiments, mostly for small molecules on silicon and metals, r²SCAN+rVV10's energy from the gas was off by 0.38 eV on average (70% of their mean size), and too low in 16. Against seven measured activation energies of eliminations from silanes, halodisilanes and germanes in the gas, r²SCAN+rVV10 with zero-point terms was off by 0.18 eV on average (8%), and missed our mark on the changes between like reactions (0.28 eV off, or about 100% of their mean size). On those molecules ωB97M-V (7%) and CCSD(T) (5%) met our marks. The highest step of one atom's removal didn't predict the measured activation energies of eight whole etches of Si and SiO₂, and missed our mark. Three of those, all by halogens or their atoms, had a stage for which no path to a stable product was found, and the other five were off by 0.8 eV on average (about 80%). RPBE has no dispersion term, so can put a state that dispersion binds, as it does a large adsorbed molecule, far too high. The methods' agreement is therefore also counted without it."], "members": [{"member": "F", "note": "A proton is held on the way by the surface's own F, so the surface helps this path as a base or a relay would. The Si–Ge bond parts before saddle 2, as the proton makes a new HF with a Ge atom's F. That saddle, which sets the barrier, is this HF's splitting on Ge. Relaxed again in r²SCAN+rVV10, intermediate 2 falls by another 0.06 eV, and the chain of points that leads to it ends there. ", "r²SCAN+rVV10": 0.49, "HSE06-D3(BJ)": 0.84, "rev-vdW-DF2": 0.46, "RPBE": 1.09, "ωB97M-V": 0.59}, {"member": "Cl", "r²SCAN+rVV10": 1.54, "HSE06-D3(BJ)": 1.68, "rev-vdW-DF2": 1.45, "RPBE": 2.32, "ωB97M-V": 1.79}], "agreement": {"margin": 0.03, "all methods but RPBE": {"on_each_member's_sign": {"agree": 2, "disagree": 0}, "on_each_pair's_order": {"agree": 1, "disagree": 0}}, "all methods": {"on_each_member's_sign": {"agree": 2, "disagree": 0}, "on_each_pair's_order": {"agree": 1, "disagree": 0}}, "HSE06-D3(BJ) against r²SCAN+rVV10": {"on_each_member's_sign": {"agree": 2, "disagree": 0}, "on_each_pair's_order": {"agree": 1, "disagree": 0}, "mean_difference": 0.245, "mean_absolute_difference_as_percent_of_the_mean_size": 24.1, "mean_absolute_difference_in_changes_between_members_as_percent_of_their_mean_size": 20.0}, "rev-vdW-DF2 against r²SCAN+rVV10": {"on_each_member's_sign": {"agree": 2, "disagree": 0}, "on_each_pair's_order": {"agree": 1, "disagree": 0}, "mean_difference": -0.06, "mean_absolute_difference_as_percent_of_the_mean_size": 5.9, "mean_absolute_difference_in_changes_between_members_as_percent_of_their_mean_size": 5.7}, "ωB97M-V against r²SCAN+rVV10": {"on_each_member's_sign": {"agree": 2, "disagree": 0}, "on_each_pair's_order": {"agree": 1, "disagree": 0}, "mean_difference": 0.175, "mean_absolute_difference_as_percent_of_the_mean_size": 17.2, "mean_absolute_difference_in_changes_between_members_as_percent_of_their_mean_size": 14.3}, "RPBE against r²SCAN+rVV10": {"on_each_member's_sign": {"agree": 2, "disagree": 0}, "on_each_pair's_order": {"agree": 1, "disagree": 0}, "mean_difference": 0.69, "mean_absolute_difference_as_percent_of_the_mean_size": 68.0, "mean_absolute_difference_in_changes_between_members_as_percent_of_their_mean_size": 17.1}}}, {"quantity": "the adsorption energy, in eV", "methods_and_checks": ["Plane-wave PAW DFT on slabs in the DFT code, with no zero-point terms. A learned potential proposed the structures, r²SCAN+rVV10 converged them, and any other method is a single point on those. Where 17 saddles from the same search were set against experiments, mostly for small molecules on silicon and metals, r²SCAN+rVV10's energy from the gas was off by 0.38 eV on average (70% of their mean size), and too low in 16. Against seven measured activation energies of eliminations from silanes, halodisilanes and germanes in the gas, r²SCAN+rVV10 with zero-point terms was off by 0.18 eV on average (8%), and missed our mark on the changes between like reactions (0.28 eV off, or about 100% of their mean size). On those molecules ωB97M-V (7%) and CCSD(T) (5%) met our marks. The highest step of one atom's removal didn't predict the measured activation energies of eight whole etches of Si and SiO₂, and missed our mark. Three of those, all by halogens or their atoms, had a stage for which no path to a stable product was found, and the other five were off by 0.8 eV on average (about 80%). RPBE has no dispersion term, so can put a state that dispersion binds, as it does a large adsorbed molecule, far too high. The methods' agreement is therefore also counted without it."], "members": [{"member": "F", "r²SCAN+rVV10": -0.49, "HSE06-D3(BJ)": -0.35, "rev-vdW-DF2": -0.38, "RPBE": -0.04, "ωB97M-V": -0.45}, {"member": "Cl", "r²SCAN+rVV10": -0.18, "HSE06-D3(BJ)": -0.2, "rev-vdW-DF2": -0.17, "RPBE": 0.02, "ωB97M-V": -0.17}], "agreement": {"margin": 0.03, "all methods but RPBE": {"on_each_member's_sign": {"agree": 2, "disagree": 0}, "on_each_pair's_order": {"agree": 1, "disagree": 0}}, "all methods": {"on_each_member's_sign": {"agree": 1, "disagree": 0, "too_close_to_tell": 1}, "on_each_pair's_order": {"agree": 1, "disagree": 0}}, "HSE06-D3(BJ) against r²SCAN+rVV10": {"on_each_member's_sign": {"agree": 2, "disagree": 0}, "on_each_pair's_order": {"agree": 1, "disagree": 0}, "mean_difference": 0.06, "mean_absolute_difference_as_percent_of_the_mean_size": 23.9, "mean_absolute_difference_in_changes_between_members_as_percent_of_their_mean_size": 51.6}, "rev-vdW-DF2 against r²SCAN+rVV10": {"on_each_member's_sign": {"agree": 2, "disagree": 0}, "on_each_pair's_order": {"agree": 1, "disagree": 0}, "mean_difference": 0.06, "mean_absolute_difference_as_percent_of_the_mean_size": 17.9, "mean_absolute_difference_in_changes_between_members_as_percent_of_their_mean_size": 32.3}, "ωB97M-V against r²SCAN+rVV10": {"on_each_member's_sign": {"agree": 2, "disagree": 0}, "on_each_pair's_order": {"agree": 1, "disagree": 0}, "mean_difference": 0.025, "mean_absolute_difference_as_percent_of_the_mean_size": 7.5, "mean_absolute_difference_in_changes_between_members_as_percent_of_their_mean_size": 9.7}, "RPBE against r²SCAN+rVV10": {"on_each_member's_sign": {"agree": 1, "disagree": 0, "too_close_to_tell": 1}, "on_each_pair's_order": {"agree": 1, "disagree": 0}, "mean_difference": 0.325, "mean_absolute_difference_as_percent_of_the_mean_size": 97.0, "mean_absolute_difference_in_changes_between_members_as_percent_of_their_mean_size": 80.6}}}, {"quantity": "the reaction energy, in eV", "methods_and_checks": ["Plane-wave PAW DFT on slabs in the DFT code, with no zero-point terms. A learned potential proposed the structures, r²SCAN+rVV10 converged them, and any other method is a single point on those. Where 17 saddles from the same search were set against experiments, mostly for small molecules on silicon and metals, r²SCAN+rVV10's energy from the gas was off by 0.38 eV on average (70% of their mean size), and too low in 16. Against seven measured activation energies of eliminations from silanes, halodisilanes and germanes in the gas, r²SCAN+rVV10 with zero-point terms was off by 0.18 eV on average (8%), and missed our mark on the changes between like reactions (0.28 eV off, or about 100% of their mean size). On those molecules ωB97M-V (7%) and CCSD(T) (5%) met our marks. The highest step of one atom's removal didn't predict the measured activation energies of eight whole etches of Si and SiO₂, and missed our mark. Three of those, all by halogens or their atoms, had a stage for which no path to a stable product was found, and the other five were off by 0.8 eV on average (about 80%). RPBE has no dispersion term, so can put a state that dispersion binds, as it does a large adsorbed molecule, far too high. The methods' agreement is therefore also counted without it."], "members": [{"member": "F", "r²SCAN+rVV10": -1.69, "HSE06-D3(BJ)": -1.4, "rev-vdW-DF2": -1.44, "RPBE": -0.85, "ωB97M-V": -1.74}, {"member": "Cl", "note": "It's to the lowest product found. The path's own is +0.05 eV in r²SCAN+rVV10. ", "r²SCAN+rVV10": -0.17, "HSE06-D3(BJ)": -0.16, "rev-vdW-DF2": -0.07, "RPBE": 0.85, "ωB97M-V": -0.31}], "agreement": {"margin": 0.03, "all methods but RPBE": {"on_each_member's_sign": {"agree": 2, "disagree": 0}, "on_each_pair's_order": {"agree": 1, "disagree": 0}}, "all methods": {"on_each_member's_sign": {"agree": 1, "disagree": 1}, "on_each_pair's_order": {"agree": 1, "disagree": 0}}, "HSE06-D3(BJ) against r²SCAN+rVV10": {"on_each_member's_sign": {"agree": 2, "disagree": 0}, "on_each_pair's_order": {"agree": 1, "disagree": 0}, "mean_difference": 0.15, "mean_absolute_difference_as_percent_of_the_mean_size": 16.1, "mean_absolute_difference_in_changes_between_members_as_percent_of_their_mean_size": 18.4}, "rev-vdW-DF2 against r²SCAN+rVV10": {"on_each_member's_sign": {"agree": 2, "disagree": 0}, "on_each_pair's_order": {"agree": 1, "disagree": 0}, "mean_difference": 0.175, "mean_absolute_difference_as_percent_of_the_mean_size": 18.8, "mean_absolute_difference_in_changes_between_members_as_percent_of_their_mean_size": 9.9}, "ωB97M-V against r²SCAN+rVV10": {"on_each_member's_sign": {"agree": 2, "disagree": 0}, "on_each_pair's_order": {"agree": 1, "disagree": 0}, "mean_difference": -0.095, "mean_absolute_difference_as_percent_of_the_mean_size": 10.2, "mean_absolute_difference_in_changes_between_members_as_percent_of_their_mean_size": 5.9}, "RPBE against r²SCAN+rVV10": {"on_each_member's_sign": {"agree": 1, "disagree": 1}, "on_each_pair's_order": {"agree": 1, "disagree": 0}, "mean_difference": 0.93, "mean_absolute_difference_as_percent_of_the_mean_size": 100.0, "mean_absolute_difference_in_changes_between_members_as_percent_of_their_mean_size": 11.8}}}]}